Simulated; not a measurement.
{"formula": "Gd3Si2S8Cl", "space_group": "C2/c", "property": "Mössbauer parameters", "of": {"nucleus": "155Gd"}, "method": {"name": "r²SCAN", "program": "dft", "known_error": "In our tests its isomer shifts missed 17 measured ones by 0.02 mm/s on average, of a range of 0.7."}, "notes": ["The parameters are for atoms at rest. Velocities are for the γ ray of 86.5 keV. The coupling is eQVzz, for the ground level's tabulated quadrupole moment Q of +1270 mb (Stone, IAEA, INDC(NDS)-0833, 2021). A site's number counts its element's sites in the structure's order.", "The isomer shift is against a source in SmPd₃, from the density at the nucleus by a straight line that is fitted to the measured shifts of 17 sites. Thirteen of those sites are in closely related silicides, and none is in an oxide. In our tests on three metals, Vzz was 0.4 to 1.6 times the measured one.", "Spin–orbit coupling is left out, which can move the gradients at and beside Gd. In our tests it moved some heavy elements' by next to nothing, and Bi's in Bi₂Se₃ by over half.", "The gradients are those of the magnetic state, whose order, uneven filling of the orbitals or slight distortion can give a site a gradient or an asymmetry that the structure's symmetry forbids.", "The remaining notes are on the crystal's structure and ground state.", "The gap in r²SCAN is typically 20 to 30% too narrow, by our tests.", "r²SCAN can choose the wrong magnetic order, or give one to a crystal that really has none."], "caution": "The crystal's structure or ground state is in some doubt; see the notes after the results.", "structure": {"cell": {"a": 15.877, "b": 7.413, "c": 10.872, "beta": 101.67}, "sites": [["Gd", "4e", 0, 0.1523, 0.25], ["Gd", "8f", 0.2047, 0.3723, 0.6789], ["Si", "8f", 0.1556, 0.0387, 0.0197], ["S", "8f", 0.0691, 0.1747, 0.5271], ["S", "8f", 0.141, 0.2611, 0.1361], ["S", "8f", 0.1413, 0.0955, 0.8262], ["S", "8f", 0.218, 0.4398, 0.411], ["Cl", "4e", 0, 0.5066, 0.25]], "relaxed_in": "r²SCAN", "starting_structure": "a guess, made by putting other elements into another crystal's structure, and relaxing or resizing it with learned potentials"}, "values": {"sites": {"Gd1": {"isomer_shift_mm_per_s": 0.59, "quadrupole_coupling_mm_per_s": 3.38, "Vzz_1e21_V_per_m2": 7.69, "asymmetry": 0.35, "Vzz_axis": "at 90° to its shortest bond (to Cl)"}, "Gd2": {"isomer_shift_mm_per_s": 0.63, "quadrupole_coupling_mm_per_s": -4.31, "Vzz_1e21_V_per_m2": -9.79, "asymmetry": 0.59, "Vzz_axis": "at 24° to its shortest bond (to S)"}}, "mean_isomer_shift_mm_per_s": 0.62}, "ground_state": {"method": "r²SCAN", "program": "dft", "energy_above_hull_meV_per_atom": 11, "magnetic_order": "antiferromagnetic", "kind_of_order_is_decided_in_this_method": false}, "notes_on_the_results": {"notes": ["No hyperfine field is given, since in our tests at Eu and Gd its contact part was 3 to 8 times the whole measured field.", "The remaining notes are on the crystal's structure and ground state.", "The magnetic order is undecided, since the lowest states are too close to rank with confidence."]}, "run_times": {"this_property": ["r²SCAN single point with electric field gradients (28 atoms, 72 k-points, spin-polarised): 2.8 min on 16 vCPUs (Intel Xeon)."]}}